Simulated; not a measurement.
{"formula": "La2PdPtSn4", "space_group": "Pm", "property": "relaxed structure and formation energy", "method": {"name": "r²SCAN", "program": "dft", "known_error": "On alloys and other crystals with few anions or none in our tests, it missed measured formation enthalpies by 0.05 eV per atom and volumes by 1.5% on average. Its competing phases and elements may have used any of our builds. Put on one zero, their energies agreed within 0.13 meV per atom in nine of ten, but about one magnetic run in fifty ended in another state."}, "notes": ["A learned potential took the relaxation's first steps, and DFT finished it. No distortion of lower symmetry was looked for, except any that an order of spins or orbitals brings, so the crystal may be unstable against one.", "The values with spin–orbit coupling rest on a further run, with no atom moved. All the others leave it out.", "The hull is built from a list of measured and predicted phases of these elements, in the same method. Most of those were relaxed by a learned potential and then loosely by DFT, which in a few left the potential's cell as it was.", "In our tests the cohesive energies of 22 transition metals missed by 0.4 eV per atom on average, and a compound carries its elements' errors in proportion.", "The states at the Fermi level are averaged over about 0.1 eV.", "A label such as La1 counts that element's sites, in the structure's order.", "The formation energy is relative to double hcp La, fcc Pd (ferromagnetic in r²SCAN, unlike the real metal; the moments lower that metal by about 10 meV per Pd atom), fcc Pt and grey Sn.", "Our list of phases has no other structure of this formula, so none was compared.", "r²SCAN puts grey tin, the reference for Sn, about 0.1 eV per atom too far below white tin, the metal (against the real difference in Mehl et al., arXiv:2010.07168). So a metal's formation energy can be about 0.1 eV too high for each Sn atom, as our fit to measured intermetallics also finds, with a wide scatter. That changes its energy above the hull only where elemental Sn is a competing phase."], "structure": {"cell": {"a": 4.627, "b": 4.594, "c": 9.761, "beta": 102.34}, "sites": [["La", "1a", 0, 0, 0], ["La", "1b", 0.2815, 0.5, 0.4456], ["Pd", "1a", 0.8162, 0, 0.5752], ["Pt", "1b", 0.4773, 0.5, 0.8718], ["Sn", "1a", 0.3855, 0, 0.7223], ["Sn", "1a", 0.7703, 0, 0.3027], ["Sn", "1b", 0.511, 0.5, 0.1434], ["Sn", "1b", 0.9047, 0.5, 0.722]], "relaxed_in": "r²SCAN", "before_relaxation": {"source": "a calculated one from the Open Quantum Materials Database", "space_group": "Pm", "cell": {"a": 4.583, "b": 4.605, "c": 9.892, "beta": 101.8}, "sites": [["La", "1a", 0, 0, 0], ["La", "1b", 0.2906, 0.5, 0.4483], ["Pd", "1a", 0.8178, 0, 0.5717], ["Pt", "1b", 0.4822, 0.5, 0.8793], ["Sn", "1a", 0.3903, 0, 0.725], ["Sn", "1a", 0.7868, 0, 0.3021], ["Sn", "1b", 0.5079, 0.5, 0.1486], ["Sn", "1b", 0.906, 0.5, 0.723]]}}, "values": {"formation_energy_eV_per_atom": -0.896, "energy_above_hull_meV_per_atom": 4, "cohesive_energy_eV_per_atom": 4.73, "band_gap_eV": 0.0, "states_at_fermi_level_per_eV_per_atom": 0.38, "unenhanced_sommerfeld_coefficient_mJ_per_K2_per_mol_of_atoms": 0.9, "density_g_per_cm3": 8.64, "volume_Å3_per_atom": 25.33, "magnetic_order": "none", "formation_energy_with_spin_orbit_eV_per_atom": -0.888, "band_gap_with_spin_orbit_eV": 0.0, "states_at_fermi_level_with_spin_orbit_per_eV_per_atom": 0.39, "dimensions_of_bonding": 3, "is_polar": true, "nearest_neighbours_Å": {"Pd–Sn": 2.62, "Pt–Sn": 2.62, "La–Sn": 3.34}, "neighbours": {"La1": "9 Sn at 3.35 to 3.70 Å and 4 Pt (2 at 3.38 and 2 at 3.59 Å) [1 more Sn at 4.11 Å]", "La2": "9 Sn at 3.34 to 3.70 Å and 4 Pd (2 at 3.41 and 2 at 3.56 Å) [1 more Sn at 4.11 Å]", "Pd": "5 Sn (1 at 2.62, 3 at 2.69 and 1 at 2.72 Å) and 4 La (2 at 3.41 and 2 at 3.56 Å)", "Pt": "5 Sn at 2.62 to 2.74 Å and 4 La (2 at 3.38 and 2 at 3.59 Å)", "Sn1 and Sn4": "2 Pd at 2.69 to 2.72 Å, 2 Pt at 2.70 to 2.74 Å, 4 Sn at 3.20 to 3.32 Å and 4 La at 3.48 to 3.55 Å [distorted cuboctahedron]", "Sn2": "1 Pd at 2.62 Å, 2 Sn at 2.89 Å and 5 La (1 at 3.35, 2 at 3.38 and 2 at 3.70 Å) [1 more La at 4.11 Å]", "Sn3": "1 Pt at 2.62 Å, 2 Sn at 2.89 Å and 5 La (1 at 3.34, 2 at 3.38 and 2 at 3.70 Å) [1 more La at 4.11 Å]"}, "lowest_mixture_of_other_formulas": [{"formula": "LaPdSn2", "space_group": "Cmcm", "share_of_atoms": 0.5, "formation_energy_eV_per_atom": -0.85, "structure_is_from": "the Materials Project"}, {"formula": "LaPtSn2", "space_group": "Immm", "share_of_atoms": 0.5, "formation_energy_eV_per_atom": -0.95, "structure_is_from": "Alexandria"}], "energy_above_that_mixture_meV_per_atom": 4}, "notes_on_the_results": {"notes": ["The relaxed crystal is itself among the listed phases, one from OQMD.", "No lower state came from starting with parallel spins."]}, "run_times": {"relaxation_and_ground_state": ["The learned potential PET-MAD, first guess at the structure, which DFT may not use (8 atoms): 19 s on 4 vCPUs (AMD EPYC).", "r²SCAN single point, 4 runs (8 atoms): from 13 s (168 k-points, light settings) to 26 s (168 k-points, spin-polarised, light settings) on 4 vCPUs (AMD EPYC), summing to 87 s.", "r²SCAN single point (8 atoms, 432 k-points): 17 s on 16 vCPUs (AMD EPYC).", "r²SCAN relaxation (8 atoms, 196 k-points, 7 steps): 23 s on 16 vCPUs (AMD EPYC).", "r²SCAN single point with band energies (8 atoms, 252 k-points, bands at 312 k-points): 20 s on 16 vCPUs (AMD EPYC).", "r²SCAN single point with density of states (8 atoms, 96 k-points, 768-point k-mesh for the density of states): 18 s on 16 vCPUs (AMD EPYC).", "r²SCAN+SOC single point with density of states (8 atoms, 96 k-points, 768-point k-mesh for the density of states): 62 s on 16 vCPUs (AMD EPYC).", "Together these used 44 vCPU-minutes."]}}